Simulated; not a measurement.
{"subject": "Segregation of O to the coincidence interface of Mo(110) with two sheets of graphene", "series": ["Guests at the coincidence interface of Mo(110) with two sheets of graphene, in which the guest changes", "O at the interfaces of Mo (bcc), in which the other material or the faces that meet changes"], "method": "Plane-wave PAW r²SCAN+rVV10, at a cutoff of 540 eV, with no spin–orbit coupling, zero-point energy or entropy. The periodic cell has 184 sites and one guest for every 1.12 nm² of the interface, 10.4 Å from its images. Its size is fixed, and its second interface, whose atoms are held, is 13.3 Å away across the Mo. The learned potential PET-MAD proposed forms at the interface from 152 starts. r²SCAN+rVV10 relaxed 7 of those forms, mostly the likeliest to be lowest. The perfect crystal, in a cell of 128 sites, was searched likewise. The starts had the guest both on sites and in holes, and an atom that it replaces goes to the perfect crystal. A guest beside a vacancy wasn't tried, and a large one may lie lower there. Nor was it tried on the sites of the C or inside that, where it may lie lower. Relaxations ran to 0.015 eV/Å, looser than the program's default, on 4 k-points with a Gaussian smearing of 0.25 eV. Each energy is a single point on 28 k-points, at a smearing of 0.15 eV, with a search for lower electronic states, extrapolated to no smearing. In those the program solves a few k-points and interpolates to the rest, which isn't its default, and the search's trials take a coarser mesh. The other cells' meshes are about as dense. The other methods are such single points on r²SCAN+rVV10's lowest structures, scaled to their own volume of Mo: rev-vdW-DF2 (510 eV, lengths × 1.0015) and RPBE+D4 (510 eV, lengths × 0.9959). Neighbours are an element's atoms up to 1.25 times as far as its nearest. A segregation energy is a form's energy less that of the guest's lowest form in the perfect crystal, so a negative one means that the interface binds it. Whether the guest would dissolve or precipitate isn't tested.", "known_errors": "In our tests on 6 cases at interfaces, twice the area moved the lowest segregation energy by 0.04 eV on average (8% of the mean size, and at most 0.11 eV), and the change in the work of separation by 0.07 eV on average (8% of the mean size, and at most 0.18 eV). Harder searches on other potentials found a form over 0.05 eV lower, in the bulk or at the interface, in none of 20 random cases, and on the faces in 4 of 20. None of those tests had a compound wire or SiO2. ", "lab_check": "Too few measurements could be compared to pass or fail our segregation energies at interfaces. Against the only one, a loosely measured enthalpy at Al's interface with Al₂O₃, r²SCAN bound the guest too weakly, by 57% of the measured size.", "clean_interface": {"method": "r²SCAN+rVV10", "surface_cells_of_wire_and_partner": [16, 22], "angle_between_their_shortest_lattice_vectors_deg": 6.2, "wire_strain_percent": 0, "partner_principal_strains_percent": [-0.1, -2.6], "wire_thickness_A": 13.3, "partner_thickness_A": 5.9, "wire_atoms_in_a_full_layer": 16, "wire_atoms_added_at_the_interface": 0, "wires_outer_layers": [{"atoms": 16, "spacing_from_the_partners_first_layer_A": 2.43}], "pairs_across_the_interface": {"Mo-C": {"shortest_A": 2.25, "within_2.76_A": {"pairs_per_nm2": 33.1, "mean_A": 2.51}}}, "work_of_separation_J_m2": 0.99, "work_of_parting_one_layer_within_the_wire_J_m2": 6.68, "found_by": "learned potentials' searches over translations and the number of the wire's atoms, with the lowest forms relaxed in r²SCAN+rVV10. The orientation and termination were chosen, and the interface was kept sharp."}, "doubts": ["Some of these results are doubtful; see the notes after them."], "in_the_perfect_crystal": [{"form": "interstitial", "r²SCAN+rVV10": {"nearest_site_of_the_clean_cell_A": 1.6, "guest_to_neighbours_A": {"Mo": [1.93, 1.93, 2.07, 2.09]}, "guest_Voronoi_volume_A3": 9.8, "largest_move_of_the_host_A": 0.33, "guest_Bader_charge_e": -1.27}}, {"form": "in place of Mo", "r²SCAN+rVV10": {"site_without_the_guest": {"neighbours": "14 Mo at a mean 2.90 Å", "Voronoi_volume_A3": 15.5}, "guest_off_that_site_A": 1.29, "guest_to_neighbours_A": {"Mo": [2.03, 2.18, 2.18, 2.18, 2.18]}, "guest_Voronoi_volume_A3": 13.3, "largest_move_of_the_host_A": 0.18, "guest_Bader_charge_e": -1.2, "above_the_lowest_eV": 0.38}}], "at_the_interface": [{"form": "interstitial, 0.3 Å from the plane", "such_places_per_nm2": 0.89, "r²SCAN+rVV10": {"nearest_site_of_the_clean_cell_A": 1.83, "guest_to_neighbours_A": {"Mo": [1.97, 1.98, 2.0], "C": [2.32, 2.57, 2.59, 2.62]}, "guest_Voronoi_volume_A3": 11.2, "largest_move_of_the_host_A": 0.34, "guest_Bader_charge_e": -1.14, "segregation_energy_eV": -3.14}}, {"form": "interstitial, 0.3 Å from the plane", "such_places_per_nm2": 0.89, "r²SCAN+rVV10": {"nearest_site_of_the_clean_cell_A": 1.78, "guest_to_neighbours_A": {"Mo": [1.95, 1.97, 2.02], "C": [2.3, 2.51, 2.56, 2.67, 2.83]}, "guest_Voronoi_volume_A3": 11.1, "largest_move_of_the_host_A": 0.28, "guest_Bader_charge_e": -1.14, "segregation_energy_eV": -2.98}}, {"form": "interstitial, 0.3 Å from the plane", "such_places_per_nm2": 0.89, "r²SCAN+rVV10": {"nearest_site_of_the_clean_cell_A": 1.76, "guest_to_neighbours_A": {"Mo": [1.94, 1.99, 2.0], "C": [2.3, 2.49, 2.58, 2.66]}, "guest_Voronoi_volume_A3": 11.1, "largest_move_of_the_host_A": 0.41, "guest_Bader_charge_e": -1.14, "segregation_energy_eV": -2.96}}, {"form": "interstitial, 0.3 Å from the plane", "such_places_per_nm2": 0.89, "r²SCAN+rVV10": {"nearest_site_of_the_clean_cell_A": 1.8, "guest_to_neighbours_A": {"Mo": [1.95, 1.97, 2.01], "C": [2.29, 2.51, 2.59, 2.62]}, "guest_Voronoi_volume_A3": 11.0, "largest_move_of_the_host_A": 0.57, "guest_Bader_charge_e": -1.14, "segregation_energy_eV": -2.87}}], "lowest_form": {"segregation_energy_eV": {"r²SCAN+rVV10": -3.14, "rev-vdW-DF2": -2.99, "RPBE+D4": -3.38}, "agreement": "The methods agree on the sign. In r²SCAN+rVV10, rev-vdW-DF2 and RPBE+D4 the interface binds the guest. They span 0.39 eV, or 12% of the largest."}, "cohesion": {"method": "The cell is parted between its two materials by 13 Å of vacuum, with a dipole correction, and relaxed. The change in the work of separation is the guest's energy on the faces less that in its lowest form at the interface (Rice and Wang's measure), so a positive one strengthens it and a negative one embrittles it. This is ideal brittle parting, with no plasticity, and it matters only as far as the guest gathers there. r²SCAN+rVV10 relaxed 10 of the potential's forms on the faces. The two materials stay joined at the cell's second interface.", "lab_check": "This sort missed its lab check, of the sign of a guest's effect on adhesion. With the guest in the lowest form that counted on either face, r²SCAN (in some cases r²SCAN+rVV10) had the right sign in 12 of 13 cases where it lowers a measured adhesion, and in 6 of 11 where it raises one (3 of 11 before we found values on oxides' faces unsound, and stopped counting them). With the guest kept on the wire's face those were 9 of 13 and 9 of 11. Most of the measurements are loose, and a bare face can be far more reactive than a real one.", "doubts": ["Some of these results are doubtful; see the notes after them."], "with_the_guest_on_the_face_of_the_wire": {"form": "added, 1.2 Å beyond the outermost plane of the face of Mo", "r²SCAN+rVV10": {"guest_to_neighbours_A": {"Mo": [2.03, 2.03, 2.05]}, "largest_move_of_the_host_A": 0.17, "guest_Bader_charge_e": -1.13, "change_in_work_function_eV": 0.03, "segregation_energy_eV": -4.16}, "change_in_work_of_separation_eV_per_guest": {"r²SCAN+rVV10": -1.02, "rev-vdW-DF2": -0.97, "RPBE+D4": -0.8}, "at_this_coverage": {"r²SCAN+rVV10": {"J_m2": -0.15, "percent_of_the_clean_work": -14.8}}, "agreement": "The methods agree on the sign. In r²SCAN+rVV10, rev-vdW-DF2 and RPBE+D4 it lowers the work of separation of the interface. They span 0.22 eV, or 22% of the largest."}, "with_the_guest_on_the_face_of_the_other_material": {"form": "added, 1.6 Å beyond the outermost plane of the face of C", "r²SCAN+rVV10": {"guest_to_neighbours_A": {"C": [1.45, 1.45]}, "largest_move_of_the_host_A": 0.38, "guest_Bader_charge_e": -0.87, "change_in_work_function_eV": 0.42, "segregation_energy_eV": 1.1}, "change_in_work_of_separation_eV_per_guest": {"r²SCAN+rVV10": 4.24, "rev-vdW-DF2": 4.02, "RPBE+D4": 4.23}, "at_this_coverage": {"r²SCAN+rVV10": {"J_m2": 0.61, "percent_of_the_clean_work": 61.4}}, "agreement": "The methods agree on the sign. In r²SCAN+rVV10, rev-vdW-DF2 and RPBE+D4 it raises the work of this parting, which isn't the easiest. They span 0.22 eV, or 5% of the largest."}, "notes_on_the_results": {"doubts": ["In RPBE+D4, on the faces, the program questioned a state or an energy (dispersion_reference_change)."]}}, "structure": {"about": "The lowest form at the interface, relaxed in r²SCAN+rVV10, in Å, from the guest outwards. The interface is normal to z.", "cell": [[1.815, 10.267, 0.0], [-9.982, 5.133, 0.0], [1.536, -0.864, 19.158]], "atoms": "O 0.00 0.00 0.00; Mo -1.37 1.01 -0.99; Mo -0.36 -1.68 -0.98; Mo 1.50 0.96 -0.92; C -0.05 -0.03 2.31; C 0.35 1.31 2.18; C 0.93 -1.04 2.18; C -1.44 -0.34 2.17; C 1.70 1.59 1.81; C 2.28 -0.74 1.83; Mo 2.43 -1.66 -0.90; C -1.81 -1.65 1.86; C -0.62 2.30 2.00; C -2.40 0.66 1.92; C 0.53 -2.36 2.02; Mo 0.56 -0.35 -3.09; C 2.67 0.59 1.65; C -0.84 -2.65 1.87; C -2.00 1.99 1.90; Mo -3.07 -1.62 -0.93; Mo 0.57 3.50 -0.87; Mo -2.17 -0.31 -3.10; Mo -0.38 2.24 -3.06; C 2.09 2.91 1.51; C -0.23 3.60 1.64; C -3.15 -1.95 1.42; C 3.24 -1.73 1.52; C 1.48 -3.36 1.71; C -3.74 0.37 1.51; Mo -3.98 0.96 -0.94; Mo -2.18 3.56 -0.88; Mo 0.53 -4.21 -0.87; C 4.03 0.89 1.32; C 1.13 3.93 1.52; Mo 4.16 0.95 -0.96; C -1.23 -3.96 1.53; C 2.85 -3.07 1.51; C -4.14 -0.96 1.32; Mo -1.26 -2.92 -3.12; C -2.95 2.99 1.56; Mo 1.46 -2.91 -3.09; Mo 2.35 2.24 -3.12; Mo 3.26 -0.34 -3.11; Mo -2.20 -4.14 -0.91; Mo 3.28 3.46 -0.95; C 3.46 3.24 1.33; Mo -3.11 2.26 -3.12; C -1.18 4.61 1.43; C -3.55 -3.29 1.23; C 1.08 -4.68 1.50; C 4.64 -1.44 1.35; C 4.44 2.23 1.17; C -4.74 1.36 1.39; C -0.43 -0.09 5.13; C 5.04 -0.11 1.22; C -2.55 4.31 1.42; C 0.97 0.20 5.12; C -0.28 -4.99 1.49; C -1.42 0.91 5.02; C -4.34 2.70 1.41; C -0.83 -1.43 5.06; Mo 3.25 -4.15 -0.93; C 1.37 1.53 5.02; C 1.96 -0.80 5.01; Mo -1.27 0.96 -5.31; Mo -0.36 -1.61 -5.32; C -1.02 2.24 5.02; Mo 1.45 0.96 -5.32; C 0.17 -2.43 5.14; C 0.37 2.54 5.09; C 1.56 -2.13 5.05; C -2.22 -1.74 4.99; C 3.84 -4.07 1.31; C -2.80 0.60 5.01; Mo -4.89 -0.30 -3.12; Mo -3.98 -2.88 -3.12; C -5.54 -1.28 1.24; Mo -1.28 4.79 -3.07; C -3.21 -0.75 4.86; Mo 1.45 4.80 -3.06; C 2.76 1.84 4.90; Mo 4.17 -2.89 -3.11; C 3.34 -0.49 4.96; Mo 2.36 -1.61 -5.32; Mo -5.81 -1.56 -0.99; Mo -4.89 3.53 -0.94; C 3.74 0.85 4.78; C -1.99 3.25 4.82; C -0.77 5.96 1.38; C 2.04 -5.69 1.27; C -0.23 -3.76 5.03; C -2.62 -3.08 4.82; C 2.54 -3.14 4.86; C -3.77 1.61 4.86; Mo -3.09 -1.60 -5.33; C 0.77 3.87 4.99; Mo 5.08 2.24 -3.14; Mo 0.54 3.53 -5.31; C 5.85 2.52 1.16; C -4.55 -1.04 4.50; C -3.53 5.32 1.25; C 3.44 -5.41 1.20; C 3.16 3.18 4.75; C -3.36 2.95 4.79; C -1.63 -4.06 4.95; C 4.31 -1.50 4.84; Mo 2.35 -5.46 -3.12; Mo -4.00 0.97 -5.33; Mo -2.17 3.53 -5.32; C -1.60 4.58 4.71; Mo 0.55 -4.18 -5.32; C 2.17 4.17 4.92; C 3.90 -2.84 4.83; C 5.08 1.15 4.41; Mo 4.17 0.96 -5.33; C -3.97 -3.37 4.45; C 2.14 -4.47 4.77; C 0.76 -4.76 4.95; C -0.22 4.87 4.91; C -4.94 -2.36 4.29; Mo -3.10 6.15 -0.98; Mo -3.99 4.81 -3.13; Mo -2.17 -4.18 -5.31; Mo 3.26 3.53 -5.32; C 5.47 2.47 4.25; Mo -0.64 -1.22 7.30; C -3.13 6.65 1.24; C -4.32 3.96 4.67; Mo 1.17 1.40 7.28; Mo 3.26 -4.17 -5.32; Mo -1.52 1.34 7.27; C -2.55 5.57 4.43; Mo 0.55 -0.33 -7.54; Mo 2.05 -1.16 7.27; C 3.10 -5.46 4.47; C 4.86 -3.86 4.74; Mo -2.18 -0.32 -7.53; Mo -0.36 2.24 -7.53; C -3.93 5.28 4.40; Mo -3.38 -1.17 7.21; Mo -5.81 -1.60 -5.33; Mo -4.91 3.53 -5.33; Mo -1.27 -2.89 -7.53; C 4.47 -5.17 4.47; Mo 0.26 -3.78 7.28; Mo 1.45 -2.90 -7.54; Mo 2.36 2.24 -7.54; Mo 3.27 -0.33 -7.55; Mo 0.26 3.95 7.27; Mo 3.91 1.35 7.19; Mo -3.10 2.25 -7.54; Mo -4.26 1.37 7.19; Mo -2.49 -3.74 7.23; C 2.69 -6.79 4.41; Mo -2.46 3.92 7.19; Mo 2.99 -3.73 7.20; Mo -3.08 6.09 -5.33; Mo 4.79 -1.18 7.18; Mo 3.01 3.92 7.21; Mo -3.99 -2.89 -7.53; Mo -4.91 -0.32 -7.54; Mo -1.27 4.80 -7.54; Mo 1.45 4.81 -7.53; Mo 4.17 -2.89 -7.55; Mo 5.07 2.24 -7.55; Mo 0.27 0.09 9.45; Mo 2.36 -5.46 -7.55; Mo -2.48 0.09 9.41; Mo -4.00 4.81 -7.55; Mo -0.64 2.66 9.43; Mo 1.18 -2.47 9.44; Mo -1.57 -2.49 9.41; Mo 3.01 0.10 9.40; Mo 2.10 2.67 9.40; Mo -3.37 2.67 9.36; Mo -3.36 6.52 7.27; Mo 3.90 -6.32 7.26; Mo 3.90 -2.48 9.37; Mo -4.28 -2.49 9.39; Mo -0.64 -5.04 9.41; Mo -1.55 5.22 9.40; Mo 2.07 -5.03 9.40; Mo 4.80 2.68 9.38; Mo 5.72 0.10 9.37; Mo 4.78 -5.04 9.37"}, "notes_on_the_results": {"doubts": ["In RPBE+D4, at the interface, the program questioned a state or an energy (dispersion_reference_change)."]}, "run_times": ["r²SCAN+rVV10 stresses of the perfect crystal, for its lattice, in the DFT code (1 atoms): 11 s on 16 vCPUs (AMD EPYC).", "relaxations with the learned potential PET-MAD, which propose the guest's sites, 4 runs (128 to 184 atoms): 137 to 1,675 s each on 16 vCPUs (AMD EPYC).", "r²SCAN+rVV10 relaxation, 11 runs (128 to 185 atoms): 283 to 1,997 s each on 8 vCPUs (AMD EPYC, Intel Xeon).", "r²SCAN+rVV10 single point, with a search for lower electronic states, in the DFT code, 7 runs (128 to 185 atoms): 389 to 2,030 s each on 16 vCPUs (AMD EPYC, Intel Xeon).", "rev-vdW-DF2 stresses of the perfect crystal, for its lattice, in the DFT code (1 atoms): 12 s on 16 vCPUs (AMD EPYC).", "rev-vdW-DF2 single point, with a search for lower electronic states, in the DFT code, 2 runs (128 to 129 atoms): 128 to 336 s each on 16 vCPUs (Intel Xeon).", "RPBE+D4 stresses of the perfect crystal, for its lattice, in the DFT code (1 atoms): 9 s on 16 vCPUs (AMD EPYC).", "RPBE+D4 single point, with a search for lower electronic states, in the DFT code, 2 runs (128 to 129 atoms): 396 to 518 s each on 16 vCPUs (AMD EPYC).", "r²SCAN+rVV10 relaxation, 22 runs (184 to 185 atoms): 20 to 92 s each on one H100.", "r²SCAN+rVV10 single point, with a search for lower electronic states, in the DFT code, 4 runs (184 to 185 atoms): 43 to 85 s each on one H100.", "rev-vdW-DF2 single point, with a search for lower electronic states, in the DFT code, 5 runs (184 to 185 atoms): 31 to 46 s each on one H100.", "RPBE+D4 single point, with a search for lower electronic states, in the DFT code, 5 runs (184 to 185 atoms): 25 to 63 s each on one H100."]}